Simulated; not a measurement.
{"formula": "Na3Sr2EuBiP2", "space_group": "Amm2", "property": "orbital make-up of the electronic states", "method": {"name": "r²SCAN+rVV10, with Löwdin's projections of the states", "program": "our DFT code", "known_error": "In our tests on 61 crystals, our DFT code and VASP agreed within 0.05 eV on a centre and 1 point on a share nine times in ten, but another choice of orbitals often changes a share by 10 to 60% of itself, and typically moves a centre by 0.1 eV, or by 0.3 for an early metal's d and 0.7 for a metal's p."}, "notes": ["Our DFT code projects the states on free atoms' orbitals, made orthogonal by Löwdin's method, and our own script averages over energy, so counts and shares are approximate.", "A shell's centre is the mean energy of the middle 80% of its filled states, over all its element's atoms, and its marks are the means around their 10% and 90% points. Its count includes its share of the bonds, so a formally empty shell has one too.", "Energies are from the valence-band top, and states are counted down to −12 eV, or −17 for Eu 5d, Bi 6s, Bi 6p and P 3p. A shell may have gaps between its marks, so its centre is a mean and needn't be a level. Weight in a distant band can pull a mark far out, and the centre too.", "The shares of the highest filled and the lowest empty state are means over any states that are degenerate with them. Those within 0.3 eV can differ, since a flatter band nearby can outweigh that state.", "The rest of the states lies in shells that aren't named, such as most elements' outer s, or in no orbital, as between the atoms. Most metals' empty p shells aren't projected on, so their neighbours' counts and shares take in part of that weight.", "The empty d shell of Sr is projected on for the shares, and not for the counts.", "The d shells of Sr and Eu are wide enough to take in part of the neighbours' states, so their weight in the filled states can be too high.", "These states are calculated without spin–orbit coupling, which would split Bi 6p and Eu 4f, and could mix or swap the make-up of the band edges.", "The remaining notes are on the crystal's structure and ground state.", "r²SCAN can make the volume of a compound of divalent Eu 5% too small.", "r²SCAN puts europium's filled 4f states too high, so the real gap may be much wider than r²SCAN's.", "With spin–orbit coupling a gap in r²SCAN+rVV10 is usually too narrow, so it needn't be nearer the real one than the gap without.", "r²SCAN+rVV10 can choose the wrong magnetic order, or give one to a crystal that really has none."], "caution": "The crystal's structure or ground state is in some doubt; see the notes after the results.", "values": {"filled_shells": {"Eu 5d": {"electrons_per_atom": 1.4, "centre_eV": null, "lower_mark_eV": null, "upper_mark_eV": -1.7}, "Eu 4f": {"electrons_per_atom": 7.0, "centre_eV": -0.17, "lower_mark_eV": -0.2, "upper_mark_eV": -0.1}, "Bi 6s": {"electrons_per_atom": 1.7, "centre_eV": -10.92, "lower_mark_eV": -11.1, "upper_mark_eV": -10.3}, "Bi 6p": {"electrons_per_atom": 4.6, "centre_eV": -2.31, "lower_mark_eV": -3.4, "upper_mark_eV": -1.3}, "P 3p": {"electrons_per_atom": 4.6, "centre_eV": -2.22, "lower_mark_eV": -3.3, "upper_mark_eV": -1.6}}, "shares_within_0.3_eV_of_the_valence_band_top_percent": {"Eu 4f": 98, "P 3p": 1, "Sr 4d": 1}, "shares_within_0.3_eV_of_the_conduction_band_bottom_percent": {"Sr 4d": 36, "Eu 5d": 34, "Eu 4f": 4, "P 3p": 4, "Bi 6s": 2, "Bi 6p": 1, "the rest": 20}, "shares_of_the_highest_filled_state_percent": {"Eu 4f": 90, "P 3p": 8, "Eu 5d": 1}, "shares_of_the_lowest_empty_state_percent": {"Sr 4d": 31, "Eu 5d": 29, "Eu 4f": 8, "Bi 6s": 3, "P 3p": 1, "the rest": 29}, "other_spins_edge_below_the_valence_band_top_eV": 0.76, "other_spins_edge_above_the_conduction_band_bottom_eV": 0.27, "top_and_bottom_have_opposite_spins": false}, "structure": {"cell": {"a": 4.609, "b": 13.453, "c": 7.825}, "sites": [["Na", "2a", 0, 0, 0], ["Na", "4d", 0, 0.1288, 0.3869], ["Sr", "4e", 0.5, 0.2172, 0.0388], ["Eu", "2b", 0.5, 0, 0.6894], ["Bi", "2b", 0.5, 0, 0.2611], ["P", "4d", 0, 0.1645, 0.7561]], "relaxed_in": "r²SCAN+rVV10", "starting_structure": "a calculated one from the Open Quantum Materials Database"}, "ground_state": {"method": "r²SCAN+rVV10", "program": "our DFT code", "energy_above_hull_meV_per_atom": 58, "magnetic_order": "ferromagnetic", "kind_of_order_is_decided_in_this_method": false}, "notes_on_the_results": {"notes": ["Part of Eu 5d lies far down, among the s bands, which pull its lower mark down to −9.8 eV, and can pull its centre too, which comes out at −3.24 eV, so neither is given as a value.", "The remaining notes are on the crystal's structure and ground state.", "The magnetic order is undecided, since the lowest states are too close to rank with confidence.", "The gap depends on the order: in r²SCAN+rVV10 and on the same k-points, another state, with opposed spins and no net moment, has a gap that is 0.11 eV wider."]}, "run_times": {"this_property": ["Our DFT code, r²SCAN+rVV10 single point with density of states, 2 runs (9 atoms, 175 k-points, 768-point k-mesh for the density of states, spin-polarised): 85 s to 2.0 min each on 16 vCPUs (Intel Xeon).", "Of these, the runs added for the analysis of the shells (methods run: r²SCAN+rVV10) used 32 vCPU-minutes.", "Of these, the runs added for the analysis of the band edges (methods run: r²SCAN+rVV10) used 23 vCPU-minutes.", "A calculation may also rest on runs that weren't added for it."]}}